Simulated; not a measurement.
{"formula": "Tl2TiI2Cl4", "space_group": "I4/mmm", "property": "effective masses", "method": {"name": "r²SCAN+rVV10 without spin–orbit coupling or phonons, as the bare bands' conductivity masses, averaged over each edge's carriers at 300 K", "program": "The DFT code and BoltzTraP2 26.3.1", "known_error": "In our tests against HSE06 with spin–orbit coupling, r²SCAN's mean masses were 8% off for the electrons of 12 semiconductors and 13% off for the holes of nine, which were mostly too light."}, "notes": ["A carrier's mass is the harmonic mean over directions.", "The distance to the next band is the least at one k-point, among the states within 0.1 eV of the edge.", "Spin–orbit coupling on its heavy atoms can change the masses markedly.", "Coordinates of k are in the reciprocal axes of the conventional cell.", "The remaining notes are on the crystal's structure and ground state.", "The gap of a halide in r²SCAN+rVV10 is typically 25 to 35% too narrow, by our tests."], "structure": {"cell": {"a": 7.063, "c": 10.739}, "sites": [["Tl", "4d", 0, 0.5, 0.25], ["Ti", "2a", 0, 0, 0], ["I", "4e", 0, 0, 0.2598], ["Cl", "8h", 0.2322, 0.2322, 0]], "relaxed_in": "r²SCAN+rVV10", "starting_structure": "a calculated one from the Alexandria database"}, "values": {"electron_mass_mₑ": 2.7, "electron_masses_by_direction_mₑ": {"in the ab plane": 4.4, "along c": 1.5}, "electron_density_of_states_mass_mₑ": 5.5, "effective_density_of_conduction_states_at_300_K_per_cm3": 3.2e+20, "conduction_bottom_at": "Γ", "distance_to_the_next_conduction_band_eV": 0.0, "hole_mass_mₑ": 0.64, "hole_masses_by_direction_mₑ": {"in the ab plane": 0.5, "along c": 1.5}, "hole_density_of_states_mass_mₑ": 1.1, "effective_density_of_valence_states_at_300_K_per_cm3": 2.9e+19, "valence_top_at": "zone-boundary point k = (0.5, 0.5, 0)", "distance_to_the_next_valence_band_eV": 0.14}, "ground_state": {"method": "r²SCAN+rVV10", "program": "dft", "energy_above_hull_meV_per_atom": 15, "magnetic_order": "none"}, "notes_on_the_results": {"notes": ["Two bands meet at the conduction bottom, to within 5 meV."]}, "run_times": {"this_property": ["r²SCAN+rVV10 single point with band energies, 2 runs (9 atoms, 75 k-points): 4 s (bands at 5 k-points) and 6 s (bands at 27 k-points) on 4 vCPUs (AMD EPYC).", "r²SCAN+rVV10 single point with band energies, 4 runs (9 atoms, 75 k-points): from 6 s (bands at 151 k-points) to 13 s (bands at 320 k-points) on 16 vCPUs, summing to 35 s.", "BoltzTraP2, band interpolation and Boltzmann transport (9 atoms, 5 bands, 363 irreducible k-points): 13 s on 4 vCPUs (AMD EPYC).", "Together these used 11 vCPU-minutes."]}}